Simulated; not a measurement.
{"material": "amorphous Ni₆₈Si₂₇W₅", "family": "amorphous metals", "design": {"base": "Ni", "second": "W", "second_percent": 5, "third": "Si", "third_percent": 27, "fourth": null, "fourth_percent": 0}, "nominal_atomic_percent": {"Ni": 68.0, "Si": 27.0, "W": 5.0}, "method": "One cell of this glass, which learned potentials quenched from the melt and DFT then relaxed. One cell's values scatter about the glass's. So fast a quench leaves more disorder than a real glass has, and the composition may really crystallise or unmix. VASP then calculated the cells in r²SCAN at one k-point, without spin. A cell counts as relaxed if no force is over 0.15 eV/Å. For the moduli, our DFT code relaxed the atoms of this cell further, to a tolerance of 0.01 eV/Å, in r²SCAN at one k-point, at VASP's volume and with spin treated as in VASP. No atom moved by more than 0.06 Å. Our DFT code then relaxed the atoms again under each of six strains, at ±1%. A cell gives no moduli if an atom then moves by over 0.15 Å. One k-point is coarse for a metal, so a finer mesh could move the moduli either way. The moduli are Voigt's averages, an upper bound. Neighbours are counted within the mean of their solid-angle shells, and their means are over the atoms. The mean bond length averages each kind of bond's median. The formation energy is from the elements' crystals and molecules, whose runs had their own cutoff and k-meshes, with no correction.", "check_against_measurements": {"summary": "Against measurements on amorphous metals, this method's mean error, and its root-mean-square error in a change, were: density 3% high and 9% (31 cases); Young's modulus 9% low and 17% (58 cases, and 2 with no value). Over amorphous materials of all sorts, they were 1% high and 2% for 50 bond lengths, and 1% high and 13% for 53 coordination numbers. No formation energy or thermal conductivity was compared. Magnetisations were compared almost only for alloys rich in Fe, Co and Ni. The spins start parallel, so a dilute alloy can keep a moment here and really be no ferromagnet, as Co₄₅Y₅₅ did, with 0.12 T. Moduli for which DFT relaxed the atoms under strain, as here, weren't compared with measurements. In those that were, a learned potential proposed how the atoms shift, which relaxes them less fully, and so gives stiffer values. So this record's method is probably further below measured moduli, on average, than that comparison shows.", "properties": {"density": {"bar": "missed, with an error in a change of 9%, against a bar of 5.5% and 80% for predicting no change", "least_change_taken_as_resolved": "10%"}, "Young's modulus": {"bar": "unchecked", "least_change_taken_as_resolved": "22%"}}}, "atoms_in_the_cell": {"Ni": 68, "Si": 27, "W": 5}, "density_g_per_cm3": 8.427, "youngs_modulus_gpa": 137.878, "mean_coordination": 11.9, "mean_bond_length_angstrom": 2.49, "formation_energy_ev_per_atom": -0.32, "bulk_modulus_gpa": 210.046, "shear_modulus_gpa": 49.575, "failures": [], "structure_from_the_learned_potential": {"cubic_cell_side_angstrom": 10.39, "positions_angstrom": {"Ni": [[0.449, 6.135, 6.296], [8.031, 2.814, 6.377], [8.816, 5.078, 7.123], [3.383, 6.508, 1.55], [2.591, 0.867, 9.771], [5.964, 3.668, 1.944], [2.209, 5.757, 4.023], [9.612, 4.536, 4.746], [1.69, 0.039, 7.574], [4.113, 0.519, 7.568], [8.259, 10.307, 2.234], [7.125, 8.13, 1.697], [9.357, 9.709, 4.422], [4.508, 2.571, 9.103], [6.943, 1.939, 0.287], [9.248, 1.731, 0.616], [8.437, 1.778, 4.063], [7.15, 7.074, 7.464], [3.413, 2.676, 1.749], [3.921, 7.369, 5.032], [5.946, 10.155, 1.227], [7.805, 6.135, 3.245], [6.382, 4.014, 9.831], [6.198, 0.378, 9.086], [10.068, 3.192, 2.607], [10.238, 5.757, 10.108], [3.175, 9.831, 4.459], [1.669, 8.077, 5.389], [4.591, 0.996, 2.973], [0.414, 1.955, 8.96], [4.32, 9.491, 9.726], [6.254, 4.647, 7.347], [10.152, 5.67, 2.411], [8.304, 4.274, 1.026], [1.047, 9.271, 3.202], [7.897, 5.91, 9.381], [3.231, 8.543, 7.404], [8.124, 9.17, 8.244], [0.228, 2.09, 4.992], [6.277, 7.01, 5.212], [6.185, 2.947, 4.549], [1.275, 7.155, 8.488], [6.652, 0.18, 4.266], [7.511, 9.03, 6.005], [4.815, 6.762, 7.221], [1.782, 4.587, 1.716], [10.093, 8.941, 6.671], [9.463, 8.147, 2.359], [5.125, 9.242, 5.705], [2.029, 1.24, 3.39], [1.266, 1.868, 1.236], [6.468, 0.772, 6.676], [9.334, 8.106, 10.081], [3.709, 2.978, 4.245], [0.951, 4.517, 8.238], [5.273, 6.416, 3.152], [3.677, 7.123, 9.528], [6.437, 8.071, 9.709], [6.208, 5.983, 0.962], [4.626, 2.862, 6.624], [2.106, 4.024, 6.003], [8.721, 7.011, 5.453], [8.462, 1.212, 8.461], [2.538, 1.554, 5.823], [4.186, 4.615, 0.286], [5.084, 8.865, 3.211], [2.312, 3.302, 9.959], [3.594, 4.748, 8.118]], "Si": [[7.446, 8.446, 3.83], [10.187, 0.912, 2.882], [6.492, 2.49, 8.112], [2.846, 7.897, 3.208], [7.331, 5.004, 5.348], [8.006, 10.039, 0.007], [8.7, 0.591, 6.169], [4.698, 1.039, 5.239], [10.177, 10.079, 8.657], [1.544, 3.545, 3.799], [9.407, 7.105, 7.939], [2.139, 9.031, 9.467], [4.941, 8.018, 1.06], [1.081, 10.309, 5.334], [4.604, 1.307, 0.466], [7.943, 3.819, 3.235], [2.163, 5.55, 9.977], [6.739, 1.623, 2.52], [0.126, 7.082, 4.103], [2.519, 2.451, 7.871], [4.004, 4.641, 2.702], [2.621, 6.282, 6.656], [5.675, 8.978, 7.774], [5.576, 5.936, 9.141], [8.511, 6.514, 1.074], [10.245, 3.204, 6.864], [0.17, 3.624, 0.345]], "W": [[4.652, 5.026, 5.322], [8.71, 3.555, 9.02], [1.176, 7.532, 1.057], [3.042, 9.89, 1.61], [0.403, 10.017, 0.742]]}}, "structure_relaxed_by_dft": {"cubic_cell_side_angstrom": 10.376, "positions_angstrom": {"Ni": [[0.431, 6.033, 6.337], [8.065, 2.84, 6.352], [8.674, 5.153, 7.084], [3.4, 6.524, 1.634], [2.551, 0.844, 9.761], [5.979, 3.718, 1.97], [2.151, 5.706, 4.028], [9.606, 4.611, 4.656], [1.664, 0.087, 7.586], [4.093, 0.501, 7.579], [8.271, 10.287, 2.235], [7.147, 8.11, 1.676], [9.352, 9.752, 4.438], [4.553, 2.579, 9.128], [6.921, 1.957, 0.327], [9.256, 1.714, 0.583], [8.376, 1.766, 4.07], [7.113, 7.106, 7.423], [3.466, 2.632, 1.75], [3.891, 7.303, 4.994], [5.954, 10.119, 1.261], [7.894, 6.132, 3.257], [6.416, 4.006, 9.817], [6.184, 0.414, 9.085], [10.034, 3.193, 2.59], [10.214, 5.742, 10.018], [3.162, 9.787, 4.426], [1.606, 8.018, 5.373], [4.555, 0.945, 2.985], [0.429, 2.01, 8.912], [4.311, 9.466, 9.705], [6.224, 4.654, 7.337], [10.198, 5.646, 2.326], [8.333, 4.272, 1.014], [0.995, 9.274, 3.203], [7.879, 5.923, 9.333], [3.133, 8.526, 7.363], [8.105, 9.221, 8.202], [0.154, 2.03, 5.069], [6.254, 7.072, 5.164], [6.149, 2.949, 4.512], [1.297, 7.085, 8.498], [6.56, 0.138, 4.199], [7.499, 9.069, 5.962], [4.778, 6.823, 7.229], [1.823, 4.524, 1.767], [10.072, 8.966, 6.692], [9.462, 8.11, 2.388], [5.079, 9.194, 5.706], [2.001, 1.228, 3.394], [1.288, 1.87, 1.251], [6.463, 0.786, 6.641], [9.279, 8.147, 10.048], [3.667, 2.973, 4.264], [1.08, 4.451, 8.267], [5.389, 6.251, 3.136], [3.662, 7.113, 9.567], [6.455, 8.068, 9.664], [6.282, 5.973, 0.93], [4.622, 2.837, 6.633], [2.157, 4.005, 6.02], [8.71, 7.056, 5.471], [8.426, 1.249, 8.487], [2.528, 1.543, 5.82], [4.215, 4.636, 0.313], [5.051, 8.694, 3.19], [2.374, 3.272, 10.002], [3.665, 4.746, 8.094]], "Si": [[7.486, 8.454, 3.803], [10.146, 0.956, 2.873], [6.503, 2.508, 8.065], [2.714, 7.86, 3.254], [7.272, 5.042, 5.297], [7.991, 10.054, 0.01], [8.729, 0.608, 6.232], [4.666, 1.019, 5.252], [10.154, 10.139, 8.693], [1.471, 3.497, 3.866], [9.4, 7.125, 7.928], [2.119, 9.002, 9.411], [4.986, 7.955, 1.004], [1.096, 10.273, 5.352], [4.574, 1.21, 0.427], [7.93, 3.815, 3.225], [2.171, 5.515, 10.028], [6.7, 1.628, 2.525], [0.083, 6.963, 4.103], [2.548, 2.465, 7.873], [3.98, 4.607, 2.723], [2.607, 6.257, 6.668], [5.693, 9.022, 7.756], [5.559, 5.932, 9.127], [8.552, 6.513, 1.037], [10.231, 3.52, 6.714], [0.199, 3.63, 0.331]], "W": [[4.647, 5.006, 5.359], [8.75, 3.593, 8.967], [1.184, 7.532, 1.003], [3.047, 9.807, 1.617], [0.419, 9.996, 0.769]]}}, "run_times": ["tight r²SCAN relaxation in our DFT code, 6 runs (100 atoms): 25 to 58 s each on 16 vCPUs (AMD EPYC, Intel Xeon).", "r²SCAN relaxations in our DFT code at a strain of each sign, 28 runs (100 atoms): 34 to 119 s each on 16 vCPUs (AMD EPYC, Intel Xeon)."]}